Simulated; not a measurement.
{"formula": "C6H6ClN3O2", "space_group": "Pc", "property": "spin–orbit splittings at the band edges", "method": {"name": "r²SCAN with spin–orbit coupling", "program": "dft", "known_error": "In our tests on 11 semiconductors with no atom heavier than tellurium, r²SCAN's split-off energies were typically 5% under the measured ones (in Carrier and Wei, arXiv:cond-mat/0403409), while its gaps are usually too narrow, and its spin splittings have had only one test against measurement (Sakano et al., arXiv:1205.3005)."}, "notes": ["The bands, and so the gap, were made self-consistent with spin–orbit coupling, with no atom moved.", "Coordinates of k are in the reciprocal axes of the conventional cell.", "The remaining notes are on the crystal's structure and ground state.", "In a crystal of molecules, the gap in r²SCAN+rVV10 was typically 35 to 45% narrower than by G₀W₀ in our tests."], "structure": {"cell": {"a": 3.722, "b": 9.926, "c": 9.722, "beta": 96.65}, "sites": [["C", "2a", 0, 0.0138, 0], ["C", "2a", 0.1499, 0.4195, 0.0787], ["C", "2a", 0.2744, 0.1814, 0.1472], ["C", "2a", 0.3188, 0.3265, 0.1706], ["C", "2a", 0.3839, 0.4107, 0.7124], ["C", "2a", 0.531, 0.3788, 0.2903], ["H", "2a", -0.0185, 0.3872, -0.014], ["H", "2a", 0.2569, 0.0351, 0.4893], ["H", "2a", 0.6874, 0.2007, 0.3717], ["H", "2a", 0.828, 0.0128, 0.9017], ["H", "2a", 0.8706, 0.3441, 0.4674], ["H", "2a", 0.8711, 0.0358, 0.5816], ["O", "2a", 0.0544, 0.154, 0.0324], ["O", "2a", 0.419, 0.0939, 0.2233], ["N", "2a", 0.1762, 0.4472, 0.5979], ["N", "2a", 0.5603, 0.486, 0.808], ["N", "2a", 0.7064, 0.3012, 0.3868], ["Cl", "2a", 0.425, 0.2379, 0.737]], "relaxed_in": "r²SCAN+rVV10", "starting_structure": "a measured one from the Crystallography Open Database"}, "values": {"r²SCAN_gap_without_the_coupling_eV": 3.32, "r²SCAN_gap_with_the_coupling_eV": 3.32, "valence_top_at": "zone-boundary point k = (0.5, 0.5, 0)", "conduction_bottom_at": "zone-boundary point k = (0.5, 0.5, 0)", "valence_spin_splitting_meV": 0, "valence_spin_splitting_coefficient_α_eV_Å": "under 0.05", "conduction_spin_splitting_meV": 0, "conduction_spin_splitting_coefficient_α_eV_Å": "under 0.05"}, "ground_state": {"method": "r²SCAN+rVV10", "program": "dft", "energy_above_hull_meV_per_atom": 247, "magnetic_order": "none"}, "notes_on_the_results": {"notes": ["Without the coupling, neither edge is a threefold level that lies clear of the other bands, so no split-off energy is given.", "Spins at the valence edge: the band's two branches lie within 1 meV of each other. Near the zone-boundary point k = (0.5, 0.5, 0) they have no splitting that is linear in k, or one with a coefficient under 0.05 eV Å.", "Spins at the conduction edge: the band's two branches lie within 1 meV of each other. Near the zone-boundary point k = (0.5, 0.5, 0) they have no splitting that is linear in k, or one with a coefficient under 0.05 eV Å.", "The remaining notes are on the crystal's structure and ground state.", "Its volume ends 8% smaller than in the measured structure from which it began. The calculation leaves out thermal and zero-point expansion."]}, "run_times": {"this_property": ["r²SCAN single point (36 atoms, 36 k-points): 16 s on 4 vCPUs (AMD EPYC).", "r²SCAN single point (36 atoms, 120 k-points): 13 s on 16 vCPUs (AMD EPYC).", "r²SCAN single point with band energies, 2 runs (36 atoms, 36 k-points): 10 s (bands at 22 k-points) and 18 s (bands at 92 k-points) on 16 vCPUs (AMD EPYC).", "r²SCAN+SOC single point with band energies (36 atoms, 36 k-points, with a search for the band edges over many further k-points): 88 s on 16 vCPUs (AMD EPYC).", "Together these used 35 vCPU-minutes."]}}